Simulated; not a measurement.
{"material": "amorphous SiO₂/largely crystalline HfO₂ with an oxide layer of 50% Dy and 50% Sm", "family": "dipole layers between amorphous silica and largely crystalline hafnia", "design": {"dopant": "Dy", "codopant": "Sm", "share": 50}, "added_cations_1e14_per_cm2": {"Dy": 3.63, "Sm": 3.63}, "method": "Learned potentials made this structure. NEP89 quenched the two films, and PET-MAD relaxed them, and then, with every mass set to 25 u, melted the middle of the stack at 5000 K, held it at 3200 K for 4.5 ps, cooled it to 1400 K in 9 ps and then to 100 K, and relaxed it. r²SCAN in our DFT code at 500 eV (PAW, Γ point, dipole correction) then relaxed it for up to 12 steps, towards 0.12 eV/Å. Atoms tagged 0 stayed where the potentials put them, and those tagged 2 moved as one body. The undoped stacks' and crystalline oxides' values were calculated beforehand in our DFT code, with the same PAW files. A threshold shift is the vacuum step of a blank, which is the same stack with a layer of HfO₂, less this stack's. The learned potential is poor for open 4f shells, so it melted Y in place of Dy, and only the DFT relaxation tells the two apart. There Dy is trivalent, with its 4f electrons held in the core, so their levels are left out of the gap. The learned potential is poor for open 4f shells, so it melted Y in place of Sm, and only the DFT relaxation tells the two apart. There Sm is trivalent, with its 4f electrons held in the core, so their levels are left out of the gap.", "check_against_measurements": "This method missed its check: for six elements, differences between mean shifts were 0.32 V off, where 0.25 was allowed and predicting no change gives 0.44. That supports a large change's direction, and not its size. The other quantities are unchecked. Measured with Dy alone, in other stacks: about −0.25 V from a 1 nm cap, of which an unknown share reached the interface (Van Elshocht et al., Journal of Vacuum Science and Technology B 27, 209, 2009). No measured shift was compared for Sm.", "limits": "There is no silicon channel, gate metal or fixed charge, and the layer was put at the interface by hand. The potentials have no explicit long-range electrostatics. PET-MAD's energies favour large dipoles more than r²SCAN's do, so it probably exaggerates differences between layers. The slab's free faces can set its gap. The melt's height is fixed by an assumed volume for each oxide, which the added thickness mostly repeats.", "note": "This is one small glass. Its step scatters from glass to glass by 0.6 to 1.2 V, depending on the layer, so only the mean of many is a prediction. A state's shares are as our DFT code divides it among the atoms, and another division would give other shares.", "caution": "Some of these results are doubtful; see the notes after them.", "zero_of_the_shifts": "The blank only adds HfO₂ to HfO₂, which should shift nothing, yet its vacuum step lies 0.26 ± 0.05 V from that of the stack with no layer, for an unknown cause. So the zero of these shifts is unsure by about that much, and those from the blank were mostly more negative than the measured ones.", "threshold_shift_of_all_cells_V": {"mean": -0.524, "standard_error": 0.077, "cells": 128, "mean_from_the_stack_with_no_layer": -0.259}, "r2SCAN": {"vacuum_step_hafnia_less_silica_eV": -1.173, "slab_gap_eV": 3.8, "highest_filled_state_shares": {"O": 0.95, "Si": 0.04, "Hf": 0.0, "Sm": 0.0, "Dy": 0.0}, "lowest_empty_state_shares": {"O": 0.39, "Si": 0.0, "Hf": 0.61, "Sm": 0.0, "Dy": 0.0}, "threshold_shift_V": -0.122, "largest_force_left_eV_per_angstrom": 0.109, "dopants": {"Dy": {"effective_coordination_number": 5.86, "oxygen_bond_angstrom": 2.29, "share_of_its_oxygens_on_Si": 0.48, "share_of_its_oxygens_on_Hf": 0.52}, "Sm": {"effective_coordination_number": 5.05, "oxygen_bond_angstrom": 2.321, "share_of_its_oxygens_on_Si": 0.42, "share_of_its_oxygens_on_Hf": 0.47}}, "Si_O_Si_bridges": 41, "oxygens_on_one_Si": 14, "O_O_bonds": 0}, "structure_from_the_learned_potentials": {"cell_angstrom": [10.5, 10.5, 29.0], "elements": "O O Si O O O O Si O O O Si O O O Si O Si Si O O O O O O O Si O Si Si O O O Si O O Si O Si O Si O O O O Si O O Si O Si O O O O Si O O Si O O Si Si O O Si Si O Si Si O O O O Hf O O O O O O O O O Hf Hf O Hf Hf O O Hf O Hf O O O Hf O Hf Hf O O O O O O Hf Hf O O O Hf Hf O O Hf O Hf O O Hf O O O Hf O O O O Hf Hf O Hf O O O Hf O O O O Hf Hf O O O Sm O Dy O O O O O Dy Sm O Dy O Dy Sm Sm O", "tags": "10001001100001100100101100100110101011111001100111110011100001001111001122121112221222121112211211212121222122111212121122221221111222112111212111111111111111111111", "positions_angstrom": [[6.465, 8.894, 9.73], [10.329, 9.98, 5.337], [3.38, 1.358, 6.04], [6.757, 5.049, 8.234], [7.172, 3.304, 9.937], [6.169, 8.656, 5.536], [4.841, 9.188, 7.719], [4.799, 0.553, 11.467], [1.105, 4.975, 9.139], [3.032, 5.545, 5.112], [8.821, 7.913, 5.413], [7.364, 7.682, 6.08], [7.902, 3.769, 6.265], [8.714, 7.808, 10.282], [0.529, 1.517, 18.031], [0.332, 0.782, 6.155], [10.494, 8.426, 7.445], [4.477, 1.982, 8.959], [10.331, 9.633, 8.534], [9.469, 2.91, 8.261], [9.578, 3.837, 10.704], [4.723, 3.605, 8.861], [2.865, 6.452, 11.065], [5.681, 0.868, 8.785], [10.488, 4.592, 6.557], [1.016, 7.548, 5.146], [8.748, 2.874, 9.75], [3.54, 8.05, 5.774], [9.413, 3.357, 6.7], [1.684, 5.257, 10.631], [8.893, 9.974, 11.98], [0.295, 0.471, 7.759], [2.346, 2.447, 16.479], [10.304, 8.426, 5.815], [0.533, 5.523, 11.716], [1.853, 0.997, 5.719], [9.746, 8.739, 11.197], [8.393, 5.084, 12.795], [0.789, 1.894, 16.456], [1.962, 7.091, 15.332], [0.576, 6.848, 16.092], [9.912, 2.078, 5.833], [6.963, 6.157, 5.776], [4.339, 5.291, 13.018], [1.842, 9.542, 13.554], [3.625, 4.202, 5.878], [1.872, 6.428, 7.277], [0.324, 9.317, 10.051], [7.86, 8.519, 9.072], [4.297, 9.832, 10.443], [6.033, 4.328, 9.468], [0.738, 0.679, 15.4], [3.558, 1.579, 7.647], [3.666, 2.724, 5.188], [4.182, 1.812, 10.584], [5.287, 9.805, 9.136], [4.383, 0.464, 13.018], [4.324, 0.111, 5.573], [2.386, 6.914, 5.793], [5.187, 4.408, 6.245], [7.48, 7.823, 7.68], [9.817, 4.491, 12.182], [4.714, 9.126, 6.118], [2.556, 3.998, 7.101], [8.735, 1.386, 10.354], [8.005, 0.885, 11.727], [3.957, 5.195, 11.481], [8.303, 10.387, 14.851], [6.7, 4.818, 6.622], [1.29, 4.928, 7.513], [10.365, 3.509, 13.312], [8.714, 9.82, 8.661], [6.425, 5.742, 23.824], [1.175, 8.496, 22.063], [9.809, 3.264, 18.599], [1.167, 5.769, 21.872], [10.057, 8.189, 16.12], [9.911, 2.794, 16.34], [9.97, 1.895, 20.149], [4.679, 8.498, 22.052], [4.677, 0.523, 21.867], [6.425, 0.492, 23.819], [7.359, 7.56, 14.814], [2.922, 5.744, 23.818], [9.928, 9.616, 22.361], [8.173, 1.779, 23.456], [2.991, 4.563, 20.176], [8.174, 7.028, 23.454], [1.184, 0.481, 19.741], [8.563, 9.95, 18.18], [0.925, 6.85, 17.707], [4.675, 1.781, 23.45], [4.674, 3.247, 22.061], [4.452, 0.615, 19.748], [6.457, 4.674, 20.05], [9.925, 8.181, 23.888], [2.902, 6.997, 19.436], [8.41, 0.649, 19.839], [6.423, 8.184, 23.876], [3.074, 3.295, 18.362], [4.675, 7.033, 23.445], [7.07, 4.96, 15.429], [6.423, 2.933, 23.885], [4.886, 2.13, 18.464], [1.171, 3.244, 22.061], [9.922, 5.739, 23.824], [8.181, 8.493, 22.063], [6.314, 8.692, 18.453], [9.92, 4.363, 22.354], [9.921, 2.931, 23.881], [6.448, 7.266, 20.004], [9.806, 4.591, 20.197], [8.104, 5.988, 19.731], [2.921, 4.364, 22.354], [9.952, 9.769, 20.211], [2.928, 8.183, 23.875], [10.05, 8.489, 18.383], [9.928, 0.491, 23.833], [7.868, 0.638, 16.559], [6.473, 10.212, 20.062], [2.922, 2.932, 23.881], [2.928, 9.616, 22.35], [8.18, 0.517, 21.876], [4.676, 5.768, 21.868], [8.066, 7.392, 17.982], [1.173, 1.78, 23.453], [2.929, 0.492, 23.818], [1.158, 4.217, 18.376], [2.712, 1.834, 19.695], [6.952, 2.251, 15.95], [8.202, 6.406, 16.178], [6.425, 4.365, 22.355], [8.171, 3.24, 22.061], [1.172, 7.03, 23.452], [1.271, 9.487, 18.267], [8.062, 1.902, 12.933], [8.172, 5.768, 21.872], [1.251, 5.837, 19.664], [6.448, 9.803, 16.697], [2.859, 9.929, 20.338], [1.17, 0.521, 21.872], [3.895, 9.402, 15.557], [6.431, 9.616, 22.35], [4.714, 5.996, 19.599], [6.438, 0.48, 11.497], [8.351, 4.793, 18.002], [5.418, 5.245, 10.682], [2.878, 0.506, 14.631], [2.824, 4.109, 10.987], [3.109, 8.28, 17.448], [4.507, 9.676, 18.431], [5.077, 7.236, 17.858], [5.042, 7.835, 13.349], [10.012, 5.71, 15.654], [4.478, 4.685, 18.001], [5.948, 9.354, 14.544], [2.867, 7.676, 13.331], [7.993, 2.054, 18.438], [8.566, 3.304, 14.477], [9.989, 7.083, 19.813], [10.179, 9.51, 14.142], [6.419, 3.563, 17.622], [6.424, 6.066, 13.431], [10.405, 8.064, 12.466]]}, "structure_after_r2SCAN": {"cell_angstrom": [10.5, 10.5, 29.0], "elements": "O O Si O O O O Si O O O Si O O O Si O Si Si O O O O O O O Si O Si Si O O O Si O O Si O Si O Si O O O O Si O O Si O Si O O O O Si O O Si O O Si Si O O Si Si O Si Si O O O O Hf O O O O O O O O O Hf Hf O Hf Hf O O Hf O Hf O O O Hf O Hf Hf O O O O O O Hf Hf O O O Hf Hf O O Hf O Hf O O Hf O O O Hf O O O O Hf Hf O Hf O O O Hf O O O O Hf Hf O O O Sm O Dy O O O O O Dy Sm O Dy O Dy Sm Sm O", "tags": "10001001100001100100101100100110101011111001100111110011100001001111001122121112221222121112211211212121222122111212121122221221111222112111212111111111111111111111", "positions_angstrom": [[6.476, 8.896, 9.727], [10.329, 9.98, 5.337], [3.38, 1.358, 6.04], [6.757, 5.049, 8.234], [7.182, 3.319, 9.952], [6.169, 8.656, 5.536], [4.841, 9.188, 7.719], [4.81, 0.566, 11.391], [1.056, 4.944, 9.105], [3.032, 5.545, 5.112], [8.821, 7.913, 5.413], [7.364, 7.682, 6.08], [7.902, 3.769, 6.265], [8.731, 7.755, 10.238], [0.287, 1.672, 17.728], [0.332, 0.782, 6.155], [10.494, 8.426, 7.445], [4.492, 1.985, 8.928], [10.331, 9.633, 8.534], [9.469, 2.91, 8.261], [9.642, 3.789, 10.662], [4.723, 3.605, 8.861], [2.852, 6.426, 10.871], [5.71, 0.879, 8.759], [10.488, 4.592, 6.557], [1.016, 7.548, 5.146], [8.755, 2.866, 9.733], [3.54, 8.05, 5.774], [9.413, 3.357, 6.7], [1.66, 5.245, 10.564], [8.884, 9.932, 11.858], [0.295, 0.471, 7.759], [2.059, 2.591, 16.138], [10.304, 8.426, 5.815], [0.515, 5.607, 11.619], [1.853, 0.997, 5.719], [9.769, 8.685, 11.14], [8.37, 5.146, 12.578], [0.508, 2.041, 16.159], [1.692, 7.248, 15.045], [0.314, 6.92, 15.773], [9.912, 2.078, 5.833], [6.963, 6.157, 5.776], [4.211, 5.284, 12.966], [1.605, 9.912, 13.185], [3.625, 4.202, 5.878], [1.872, 6.428, 7.277], [0.354, 9.274, 10.024], [7.867, 8.505, 9.064], [4.286, 9.856, 10.38], [6.036, 4.323, 9.466], [0.44, 0.778, 15.176], [3.558, 1.579, 7.647], [3.666, 2.724, 5.188], [4.194, 1.83, 10.543], [5.313, 9.813, 9.11], [4.385, 0.505, 12.927], [4.324, 0.111, 5.573], [2.386, 6.914, 5.793], [5.187, 4.408, 6.245], [7.48, 7.823, 7.68], [9.829, 4.557, 12.089], [4.714, 9.126, 6.118], [2.556, 3.998, 7.101], [8.71, 1.345, 10.236], [8.017, 0.857, 11.623], [3.883, 5.185, 11.429], [8.019, 10.398, 14.534], [6.7, 4.818, 6.622], [1.29, 4.928, 7.513], [10.35, 3.64, 13.275], [8.717, 9.807, 8.664], [6.123, 5.852, 23.441], [0.873, 8.606, 21.681], [9.51, 3.384, 18.278], [0.864, 5.879, 21.489], [9.772, 8.242, 15.808], [9.639, 2.934, 16.061], [9.649, 2.005, 19.807], [4.376, 8.608, 21.669], [4.375, 0.633, 21.484], [6.123, 0.602, 23.437], [7.142, 7.671, 14.561], [2.62, 5.854, 23.435], [9.625, 9.726, 21.978], [7.871, 1.889, 23.074], [2.696, 4.67, 19.817], [7.872, 7.138, 23.071], [0.904, 0.581, 19.38], [8.352, 10.113, 17.776], [0.658, 6.947, 17.382], [4.373, 1.891, 23.068], [4.371, 3.357, 21.678], [4.149, 0.71, 19.354], [6.16, 4.79, 19.666], [9.622, 8.291, 23.506], [2.609, 7.113, 19.1], [8.114, 0.767, 19.45], [6.12, 8.294, 23.493], [2.763, 3.402, 18.031], [4.372, 7.143, 23.062], [6.869, 5.06, 15.142], [6.12, 3.044, 23.502], [4.549, 2.219, 18.054], [0.868, 3.354, 21.678], [9.62, 5.849, 23.441], [7.878, 8.603, 21.681], [5.966, 8.791, 18.078], [9.618, 4.473, 21.971], [9.619, 3.042, 23.499], [6.122, 7.387, 19.646], [9.502, 4.714, 19.844], [7.802, 6.128, 19.377], [2.619, 4.474, 21.971], [9.656, 9.876, 19.834], [2.626, 8.293, 23.492], [9.766, 8.614, 18.041], [9.626, 0.601, 23.45], [7.576, 0.737, 16.19], [6.171, 10.316, 19.655], [2.62, 3.043, 23.498], [2.626, 9.726, 21.967], [7.878, 0.628, 21.493], [4.374, 5.878, 21.486], [7.767, 7.553, 17.656], [0.871, 1.89, 23.07], [2.627, 0.602, 23.435], [0.854, 4.336, 18.038], [2.428, 1.939, 19.371], [6.702, 2.337, 15.5], [7.989, 6.514, 15.895], [6.122, 4.475, 21.972], [7.869, 3.35, 21.678], [0.869, 7.14, 23.07], [0.989, 9.596, 17.89], [8.15, 1.929, 12.763], [7.87, 5.878, 21.489], [0.954, 5.952, 19.308], [6.137, 9.94, 16.364], [2.566, 10.023, 19.955], [0.868, 0.631, 21.489], [3.605, 9.334, 15.103], [6.129, 9.726, 21.967], [4.401, 6.102, 19.243], [6.441, 0.445, 11.468], [8.098, 4.961, 17.653], [5.392, 5.227, 10.682], [2.706, 0.748, 14.43], [2.758, 4.077, 10.97], [2.79, 8.321, 17.074], [4.163, 9.78, 18.021], [4.765, 7.322, 17.486], [4.928, 7.973, 12.886], [9.775, 5.77, 15.335], [4.124, 4.812, 17.642], [5.75, 9.443, 14.187], [2.666, 7.975, 13.073], [7.694, 2.18, 18.061], [8.405, 3.462, 14.244], [9.695, 7.196, 19.458], [9.996, 9.647, 13.957], [6.116, 3.73, 17.175], [6.305, 6.176, 13.069], [10.411, 8.036, 12.429]]}, "notes_on_the_results": {"known_limit": "Where our DFT code holds a lanthanide's 4f shell in the core, it uses pslibrary's PAW files with an added f projector. That projector was set by agreement with VASP, so a repeat in VASP isn't wholly independent. "}, "run_times": ["melt and quench of 2 cells with the learned potential PET-MAD, 64 runs (164 atoms): 3,714 to 6,602 s each on 4 vCPUs (AMD EPYC).", "r²SCAN relaxation in our DFT code, 128 runs (164 atoms): 125 to 1,239 s each on 16 vCPUs (AMD EPYC, Intel Xeon).", "HSE06 single point in our DFT code, 4 runs (164 atoms): 522 to 854 s each on 16 vCPUs (AMD EPYC, Intel Xeon)."]}